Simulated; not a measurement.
{"formula": "YSeF", "space_group": "P-6m2", "property": "relaxed structure and formation energy", "method": {"name": "r²SCAN", "program": "dft", "known_error": "On oxides and halides in our tests, it missed measured formation enthalpies by 0.07 eV per atom and volumes by 1% on average. Its competing phases and elements may have used any of our builds. Put on one zero, their energies agreed within 0.13 meV per atom in nine of ten, but about one magnetic run in fifty ended in another state."}, "notes": ["A learned potential took the relaxation's first steps, and DFT finished it. No distortion of lower symmetry was looked for, except any that an order of spins or orbitals brings, so the crystal may be unstable against one.", "The hull is built from a list of measured and predicted phases of these elements, in the same method. Most of those were relaxed by a learned potential and then loosely by DFT, which in a few left the potential's cell as it was.", "In our tests the cohesive energies of 22 transition metals missed by 0.4 eV per atom on average, and a compound carries its elements' errors in proportion.", "The formation energy is relative to hcp Y (ferromagnetic in r²SCAN, unlike the real metal; the moments lower that metal by about 40 meV per Y atom), trigonal Se and F₂ molecules.", "The gap in r²SCAN is typically 20 to 30% too narrow, by our tests."], "structure": {"cell": {"a": 3.974, "c": 4.008}, "sites": [["Y", "1a", 0, 0, 0], ["Se", "1d", "1/3", "2/3", 0.5], ["F", "1e", "2/3", "1/3", 0]], "relaxed_in": "r²SCAN", "before_relaxation": {"source": "a calculated one from the Alexandria database", "space_group": "P-6m2", "cell": {"a": 4.011, "c": 4.017}, "sites": [["Y", "1a", 0, 0, 0], ["Se", "1d", "1/3", "2/3", 0.5], ["F", "1e", "2/3", "1/3", 0]]}}, "values": {"formation_energy_eV_per_atom": -3.19, "energy_above_hull_meV_per_atom": 25, "cohesive_energy_eV_per_atom": 5.7, "band_gap_eV": 1.88, "gap_is_direct": true, "least_direct_gap_eV": 1.88, "density_g_per_cm3": 5.66, "volume_Å3_per_atom": 18.27, "magnetic_order": "none", "dimensions_of_bonding": 3, "is_polar": false, "nearest_neighbours_Å": {"Y–F": 2.29, "Y–Se": 3.05}, "neighbours": {"Y": "3 F at 2.29 Å and 6 Se at 3.05 Å", "Se": "6 Y at 3.05 Å", "F": "3 Y at 2.29 Å"}, "shortest_distances_of_other_pairs_Å": {"Y–Y": 3.97}, "lowest_mixture_of_other_formulas": [{"formula": "Y2Se3", "space_group": "Fddd", "share_of_atoms": 0.556, "formation_energy_eV_per_atom": -2.198, "structure_is_from": "the Materials Project"}, {"formula": "YF3", "space_group": "Pnma", "share_of_atoms": 0.444, "formation_energy_eV_per_atom": -4.486, "structure_is_from": "the Materials Project"}], "energy_above_that_mixture_meV_per_atom": 25}, "measured": ["Measured on YSeF (Pnma): volume 21.28 Å³/atom (diffraction)."], "notes_on_the_results": {"notes": ["Through its 6 Se and 3 F, Y shares faces with 8 Y, and corners with 12 Y.", "Another structure of this formula, one from the Materials Project in space group P2_1/m, lies 12 meV per atom below the crystal. That structure has a formation energy of −3.203 eV per atom and 21.4 Å³ per atom, and is listed with 24 atoms in its primitive cell. On its own mesh of k-points, that structure's gap is 2.6 eV in r²SCAN. The Materials Project or the COD lists a sample in that space group.", "No moments survive from a start with parallel spins.", "The band gap is direct, at Γ."]}, "run_times": {"relaxation_and_ground_state": ["The learned potential PET-MAD, first guess at the structure, which DFT may not use (3 atoms): 15 s on 4 vCPUs (AMD EPYC).", "r²SCAN single point, 2 runs (3 atoms): 5 s (900 k-points) and 7 s (6×6×6 k-mesh, spin-polarised) on 4 vCPUs (Intel Xeon).", "r²SCAN relaxation (3 atoms, 6×6×6 k-mesh, 4 steps): 7 s on 4 vCPUs (Intel Xeon).", "r²SCAN single point with band energies, 2 runs (3 atoms, 6×6×6 k-mesh): 5 s (bands at 3 k-points) and 11 s (bands at 116 k-points) on 4 vCPUs (Intel Xeon).", "Together these used 3.3 vCPU-minutes."]}}